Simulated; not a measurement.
{"formula": "Rb4Ru2OCl10", "space_group": "I4/mmm", "property": "spin–orbit splittings at the band edges", "method": {"name": "r²SCAN with spin–orbit coupling", "program": "dft", "known_error": "In our tests on 11 semiconductors with no atom heavier than tellurium, r²SCAN's split-off energies were typically 5% under the measured ones (in Carrier and Wei, arXiv:cond-mat/0403409), while its gaps are usually too narrow, and its spin splittings have had only one test against measurement (Sakano et al., arXiv:1205.3005)."}, "notes": ["The bands, and so the gap, were made self-consistent with spin–orbit coupling, with no atom moved.", "The crystal has an inversion, which with time reversal keeps every level twofold, so no band's spins are split.", "Coordinates of k are in the reciprocal axes of the conventional cell."], "caution": "The crystal's structure or ground state is in some doubt; see the notes after the results.", "values": {"r²SCAN_gap_without_the_coupling_eV": 0.79, "r²SCAN_gap_with_the_coupling_eV": 0.73, "valence_top_at": "zone-boundary point k = (0.5, 0.5, 0)", "conduction_bottom_at": "zone-boundary point k = (0.5, 0.5, 0)", "valence_spin_splitting_meV": 0, "valence_spin_splitting_coefficient_α_eV_Å": 0, "conduction_spin_splitting_meV": 0, "conduction_spin_splitting_coefficient_α_eV_Å": 0}, "structure": {"cell": {"a": 7.265, "c": 17.068}, "sites": [["Rb", "4c", 0, 0.5, 0], ["Rb", "4d", 0, 0.5, 0.25], ["Ru", "4e", 0, 0, 0.105], ["O", "2a", 0, 0, 0], ["Cl", "4e", 0, 0, 0.2416], ["Cl", "16m", 0.2314, 0.2314, 0.1145]], "relaxed_in": "r²SCAN+rVV10", "starting_structure": "a guess, made by putting other elements into another crystal's structure, and relaxing or resizing it with learned potentials"}, "ground_state": {"method": "r²SCAN+rVV10", "program": "dft", "energy_above_hull_meV_per_atom": 7, "magnetic_order": "none"}, "notes_on_the_results": {"notes": ["Without the coupling, neither edge is a threefold level that lies clear of the other bands, so no split-off energy is given.", "The remaining notes are on the crystal's structure and ground state.", "At its size, the gap in r²SCAN+rVV10 is typically 20 to 40% too narrow, by our tests, and can be under half the real one."]}, "run_times": {"this_property": ["r²SCAN single point, 2 runs (17 atoms): 16 s (32 k-points) and 22 s (75 k-points) on 4 vCPUs (Intel Xeon).", "r²SCAN single point with band energies (17 atoms, 75 k-points, bands at 35 k-points): 6 s on 16 vCPUs (AMD EPYC).", "r²SCAN single point with band energies (17 atoms, 75 k-points, bands at 14 k-points): 28 s on 4 vCPUs (Intel Xeon).", "r²SCAN+SOC single point with band energies (17 atoms, 32 k-points, with a search for the band edges over many further k-points): 14 s on 16 vCPUs (AMD EPYC).", "Together these used 9.7 vCPU-minutes."]}}